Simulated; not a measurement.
{"formula": "Cs2CdSn3Se8", "space_group": "P2_12_12_1", "property": "relaxed structure and ground state", "method": {"name": "B3LYP", "program": "dft", "in_general": "The crystal is relaxed with density functional theory in a plane-wave PAW code, using B3LYP, a hybrid functional that was fitted to molecules, with a fifth of exact exchange, with spin. DFT starts from a learned potential's guess (PET-MAD or PET-OMat) where that lies near the starting structure, and from the starting structure too where the guess goes far. A few collinear magnetic orders are tried wherever a moment survives, and the relaxation keeps the starting symmetry unless such an order lowers it. All this is at 0 K, for perfectly ordered crystals, without zero-point energy, spin–orbit coupling, a Hubbard U or long-range dispersion forces. Here r²SCAN relaxes each crystal first and searches its magnetic orders. B3LYP then relaxes it again on a coarser k-mesh, and its energy is corrected to the usual mesh by the change that r²SCAN shows between the two. In HSE06, where we tested it, that leaves an error of about 2 meV per atom in an insulator, and up to 20 in a metal. Where both functionals give a crystal no moments and a gap of over 0.15 eV, and r²SCAN shows that the coarser mesh displaces its structure, that is corrected in the same way."}, "values": {"volume_Å3_per_atom": 41.77, "density_g_per_cm3": 3.88, "formation_energy_eV_per_atom": -0.777, "band_gap_eV": 2.63, "least_direct_gap_eV": 2.63, "magnetic_order": "none"}, "structure": {"cell": {"a": 8.251, "b": 14.694, "c": 19.291}, "sites": [["Cs", "4a", 0.2841, 0.2038, 0.1688], ["Cs", "4a", 0.2768, 0.8579, 0.0648], ["Cd", "4a", 0.0275, 1.0039, 0.3652], ["Sn", "4a", 0.0255, 0.4743, 0.6469], ["Sn", "4a", 0.2482, 0.4463, 0.974], ["Sn", "4a", 0.2055, 0.4577, 0.3106], ["Se", "4a", -0.0205, 0.1047, 0.9452], ["Se", "4a", -0.0071, 0.069, 0.738], ["Se", "4a", 0.0198, 0.8865, 0.2569], ["Se", "4a", 0.035, 0.9113, 0.4874], ["Se", "4a", 0.2235, 0.6221, 0.1439], ["Se", "4a", 0.2814, 0.6148, 0.934], ["Se", "4a", 0.2236, 0.8758, 0.8626], ["Se", "4a", 0.1861, 0.625, 0.3538]], "relaxed_in": "B3LYP", "starting_structure": "a measured one from the Crystallography Open Database", "before_relaxation": {"space_group": "P2_12_12_1", "cell": {"a": 7.934, "b": 12.734, "c": 18.539}, "sites": [["Cs", "4a", 0.2448, 0.1832, 0.1571], ["Cs", "4a", 0.2498, 0.8736, 0.0512], ["Cd", "4a", 0.0209, 0.9972, 0.3468], ["Sn", "4a", 0.01, 0.4796, 0.6529], ["Sn", "4a", 0.2336, 0.427, 0.9847], ["Sn", "4a", 0.2373, 0.4468, 0.3217], ["Se", "4a", 0.0069, 0.115, 0.9499], ["Se", "4a", 0.0128, 0.1049, 0.7381], ["Se", "4a", 0.0255, 0.8781, 0.2302], ["Se", "4a", 0.0344, 0.8698, 0.4599], ["Se", "4a", 0.2333, 0.6292, 0.1587], ["Se", "4a", 0.2357, 0.6217, 0.9516], ["Se", "4a", 0.2375, 0.8613, 0.8516], ["Se", "4a", 0.241, 0.6423, 0.3559]]}}, "measured": ["The calculation began from the structure of COD 4001813 (Morris et al., Chemistry of Materials, 2013, doi:10.1021/cm401817r)."], "notes_on_the_results": {"notes": ["Relaxed Cs₂CdSn₃Se₈: space group P2_12_12_1, 56 atoms in the primitive cell, 41.77 Å³ per atom, 3.88 g/cm³", "Neighbours: Cs1 has 8 Se at 3.92 to 4.61 Å [1 more Se at 5.03 Å]. Cs2 has 8 Se at 3.81 to 4.37 Å [1 more Se at 4.95 Å]. Cd has 4 Se (3 at 2.71 and 1 at 2.72 Å) [CdSe₄ tetrahedron, angles 99 to 115°]. Sn1, Sn2 and Sn3 have 4 Se at 2.50 to 2.63 Å [SnSe₄ tetrahedron, angles 96 to 121°]. Se1 has 2 Sn at 2.58 and 2.61 Å (101° apart) and 1 Cs at 3.92 Å. Se2 and Se6 have 2 Sn at 2.58 to 2.63 Å (83 to 100° apart) and 3 Cs at 3.99 to 4.61 Å. Se3, Se4 and Se7 have 1 Sn at 2.50 to 2.52 Å, 1 Cd at 2.71 to 2.72 Å (Sn–Se–Cd 98 to 104°) and 2 Cs at 3.92 to 4.29 Å. Se5 has 1 Sn at 2.51 Å, 1 Cd at 2.71 Å (Sn–Se–Cd 106°) and 1 Cs at 3.81 Å. Se8 has 2 Sn at 2.60 Å (84° apart) and 2 Cs at 4.07 and 4.54 Å. The shortest Sn–Sn distance is 3.47 Å and Cd–Sn 3.94 Å.", "Formation energy: −0.777 eV per atom, from bcc Cs (space group Im-3m), hcp Cd (space group P6_3/mmc), grey Sn (space group Fd-3m) and trigonal Se (space group P3_121).", "Magnetism: no moments.", "r²SCAN had relaxed the crystal to 35.48 Å³ per atom.", "Band gap (B3LYP): 2.63 eV, direct, at Γ. On this structure r²SCAN's gap is 1.86 eV, and direct."]}, "run_times": {"this_calculation": ["The learned potential PET-MAD, first guess at the structure, which DFT may not use (56 atoms): 19 s on 4 vCPUs (AMD EPYC).", "r²SCAN single point, 2 runs (56 atoms): 52 s (6 k-points, spin-polarised) and 3.0 min (24 k-points) on 16 vCPUs (AMD EPYC).", "r²SCAN single point (56 atoms, 2 k-points): 66 s on 4 vCPUs (Intel Xeon).", "r²SCAN relaxation, 3 runs (56 atoms): from 60 s (6 k-points, 2 steps) to 2.6 min (24 k-points, 2 steps) on 16 vCPUs (Intel Xeon), summing to 5.3 min.", "B3LYP relaxation, 2 runs (56 atoms, 2 k-points): 80 s (2 steps) and 5.2 min (11 steps) on 32 vCPUs.", "r²SCAN single point with band energies, 2 runs (56 atoms, 4 k-points): 63 s (bands at 7 k-points) and 6.4 min (bands at 68 k-points) on 16 vCPUs (AMD EPYC).", "B3LYP single point with band energies (56 atoms, 2 k-points, bands at 1 k-point): 1.8 min on 32 vCPUs (AMD EPYC).", "Together these used 9.0 vCPU-hours."]}}